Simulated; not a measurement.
{"formula": "C4H4CuN4O6", "space_group": "Pmna", "property": "magnetic ground state among collinear orders", "method": {"name": "r²SCAN+rVV10", "program": "dft", "known_error": "On insulators without a U in our tests, it told rightly whether a magnet has a net moment or is an antiferromagnet in 124 of 135, missed measured ordered moments by 0.4 μB on average, and gave an order to 9 of 22 that really have none. Its competing phases and elements may have used one too. Put on one zero, their energies agreed within 0.13 meV per atom in nine of ten, but about one magnetic run in fifty ended in another state."}, "notes": ["The moments are spins alone, and a site's is that within a sphere whose radius is about 0.4 of its atom's shortest bond.", "A label such as O1 counts that element's sites, in the structure's order.", "Without a U, the gap in r²SCAN+rVV10 of a compound with moments on an open d shell can be several times too narrow."], "caution": "Some of these results are doubtful; see the notes after them.", "values": {"magnetic_order": "antiferromagnetic", "kind_of_order_is_decided_in_this_method": true, "net_moment_μB_per_formula_unit": 0.0, "site_moments_μB": {"Cu": [0.64, -0.64], "O1": [0.07, -0.07], "N1": [0.05, -0.05]}, "list_of_orders": [{"order": "the ground state's order (spins opposed in none of the Cu–Cu pairs at 5.09 Å, all at 6.62 Å and half at 6.66 Å)", "energy_meV_per_magnetic_atom": -2.5}, {"order": "spins opposed in all of the Cu–Cu pairs at 5.09 Å, all at 6.62 Å and half at 6.66 Å", "energy_meV_per_magnetic_atom": -2.5}, {"order": "spins opposed in none of the Cu–Cu pairs at 5.09 Å, none at 6.62 Å and all at 6.66 Å", "energy_meV_per_magnetic_atom": 0.0}, {"order": "spins opposed in none of the Cu–Cu pairs at 5.09 Å, none at 6.62 Å and half at 6.66 Å", "energy_meV_per_magnetic_atom": 0.0}, {"order": "parallel spins", "energy_meV_per_magnetic_atom": 0}]}, "structure": {"cell": {"a": 6.624, "b": 5.085, "c": 11.557}, "sites": [["Cu", "2a", 0, 0, 0], ["C", "8i", 0.1045, 0.1731, 0.4357], ["O", "4h", 0, 0.0137, 0.8272], ["O", "4h", 0, 0.3309, 0.7015], ["O", "4h", 0, 0.4194, 0.886], ["N", "4e", 0.2941, 0, 0], ["N", "4h", 0, 0.2625, 0.8032], ["H", "8i", 0.19, 0.3102, 0.3836]], "relaxed_in": "r²SCAN+rVV10", "starting_structure": "a measured one from the Crystallography Open Database"}, "ground_state": {"method": "r²SCAN+rVV10", "program": "dft", "energy_above_hull_meV_per_atom": 595}, "notes_on_the_results": {"notes": ["By their coarse meshes of k-points, the list's energies can be several meV off.", "Spins are parallel out to 5.09 Å, and opposed in all of the Cu–Cu pairs at 6.62 Å and in half at 6.66 Å. The spins form (100) layers 3.3 Å apart, two up and two down.", "This is the lowest state found from nine collinear starts. The list's distances and energies, per Cu, are from rougher runs with fewer k-points, on the structure relaxed from parallel spins. With the two compared states relaxed and with the full k-points, this state lies 2.5 meV per Cu below parallel spins. The list leaves out further states, from 0.0 up."]}}